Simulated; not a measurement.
{"formula": "LaMg2NbN4", "space_group": "Pmn2_1", "property": "point defect", "of": {"defect": "Mg vacancy"}, "method": {"name": "HSE06 supercell at one k-point, with the atoms held where r²SCAN left them after a search in PBEsol, and corrected for its size", "program": "VASP 6.6.1, with our DFT code for the band gap and the permittivities, and pydefect 0.10.1 for the correction"}, "notes": ["Charges from +4 to −2 were calculated, in a supercell of 64 atoms whose images lie 10.9 Å apart. There, at one mean-value k-point, away from Γ, VASP relaxed 53 defect structures with PBEsol, and then, with r²SCAN, the best at each charge that the defect held. A relaxation stops, often at its first step in the second functional, once it is predicted to gain under 4 meV more in the first or 8 meV in the second, and that gain is counted. One that runs out of steps may have up to 50 meV left. The size correction (after Kumagai and Oba) uses a static permittivity of 11.6 to 15.5 by axis.", "At a charge of 0 or above, the vacancy's holes can bond the anions around it in many ways. So further starting structures brought those anions together, or moved one towards the empty site. The most promising new structures, if any, were also relaxed in r²SCAN, and count where it finds them clearly lower. A still lower one isn't ruled out. Much of the conduction-band bottom lies on La, whose 4f levels r²SCAN misplaces, so the defect's levels are less sure than usual.", "Only the nearest neighbours are listed, so longer bonds may be left out.", "The remaining notes are on the crystal's structure and ground state.", "The gap in r²SCAN is typically 20 to 30% too narrow, by our tests."], "caution": "Some of these results are doubtful; see the notes after them.", "structure": {"cell": {"a": 7.4, "b": 5.938, "c": 5.465}, "sites": [["La", "2a", 0, 0.1776, 0], ["Mg", "4b", 0.2493, 0.3316, 0.4846], ["Nb", "2a", 0, 0.8056, 0.4797], ["N", "2a", 0, 0.1352, 0.5322], ["N", "2a", 0, 0.786, 0.1245], ["N", "4b", 0.2162, 0.6608, 0.6055]], "relaxed_in": "r²SCAN", "starting_structure": "a calculated one from the Alexandria database"}, "values": {"host_band_gap_eV": 3.5, "stable_charges": null, "transition_levels": [{"charges": "+3/-2", "above_valence_band_eV": null, "below_conduction_band_eV": null}]}, "ground_state": {"method": "r²SCAN", "program": "our DFT code", "energy_above_hull_meV_per_atom": 10, "magnetic_order": "none"}, "notes_on_the_results": {"notes": ["VASP then ran HSE06 on five of the defect's structures and on the perfect cell, with the atoms held. Those are the states that were stable in r²SCAN or might become so, and the hybrid hasn't tested any other charge. The valence-band top is the perfect cell's highest level, moved by r²SCAN's step from its k-point to the true top, and the gap of 3.5 eV is HSE06's by our DFT code.", "As the Fermi level rises through the gap, the defect's charge seems to go from +3 to −2. (+3/−2) isn't settled: at a charge of +2, a further electron may well be held like the one before it, but this method can't show by how much. The charge of −2 may not be stable at all, since the state at a charge of +1 may lie lower.", "Counting from the valence-band top, the study from r²SCAN's energies, in the same gap, has (+3/−2) unsettled at 0.94 eV.", "At a charge of −2, its 4 nearest N (at first 2.08 to 2.20 Å away) move by 0.2 to 0.4 Å outwards. At a charge of +3, with one unpaired electron and 68% of the atoms' spin on one Nb, one N atom nearby moves 2.1 Å, into the empty site, and then has 2 N at 1.33 Å.", "At a charge of +3, HSE06 leaves a force of 1.3 eV/Å, net of any in the perfect cell, on an atom, so that state might gain up to some tenths of an eV by relaxing.", "These further numbers aren't settled. By HSE06's own states, at +3, 0, −1 and −2, (+3/−2) lies 0.97 eV above the valence-band top.", "The study in r²SCAN has these doubts, which the hybrid hasn't tested. With the Fermi level at the valence-band top, Nb on Mg's site and a distant vacancy of Nb together cost 4.0 eV less, so there this vacancy may turn into such a pair.", "HSE06 often makes so wide a gap too narrow, by a few tenths of an eV or, in the widest, by over 2 eV, so levels may lie further from one edge or both than is given, and one just inside the true gap may be missed."], "on_the_method": {"known_error": "This sort of defect wasn't checked systematically, but donors' levels deeper than 0.1 eV were 0.3 eV from measured ones on average, and anion vacancies' 0.5 eV."}}, "run_times": {"this_property": ["Our DFT code, r²SCAN single point (16 atoms, 36 k-points): 10 s on 4 vCPUs (AMD EPYC).", "Our DFT code, HSE06 single point with band energies (16 atoms, 54 k-points, bands at 2 k-points): 1.7 min on 16 vCPUs (Intel Xeon).", "Our DFT code, r²SCAN single point with band energies (16 atoms, 72 k-points, bands at 4 k-points): 28 s on 4 vCPUs (Intel Xeon).", "Our DFT code, r²SCAN DFPT Γ-point phonons, permittivity and Born charges with their ground state (16 atoms, 36 k-points, further k-points of its own for the field's response): 41 s on 16 vCPUs (Intel Xeon).", "pydefect, finite-size charge corrections, 62 runs: 2 to 4 s each on 4 vCPUs, summing to 2.3 min.", "Its runs, timed or not, include those on the perfect crystal, and the semilocal search for the defect's structures."]}}